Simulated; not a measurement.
{"formula": "RbLuP2O7", "space_group": "P2_1/c", "property": "band gap", "method": {"name": "HSE06, without phonons or spin–orbit coupling, but for the values that name the coupling", "program": "dft"}, "notes": ["Coordinates of k are in the reciprocal axes of the conventional cell."], "values": {"band_gap_eV": 6.89, "gap_type": "indirect", "valence_top_at": "zone-boundary point k = (0.5, 0, 0)", "conduction_bottom_at": "Γ", "least_direct_gap_eV": 6.96, "least_direct_gap_at": "Γ", "band_gap_with_spin_orbit_eV": 6.84}, "structure": {"cell": {"a": 7.693, "b": 10.798, "c": 8.637, "beta": 105.54}, "sites": [["Rb", "4e", 0.1868, 0.1792, 0.0594], ["Lu", "4e", 0.2345, 0.5977, 0.2542], ["P", "4e", 0.1305, 0.5997, 0.8199], ["P", "4e", 0.4361, 0.6371, 0.6878], ["O", "4e", 0.0075, 0.5015, 0.7205], ["O", "4e", 0.0777, 0.7285, 0.7514], ["O", "4e", 0.1421, 0.5917, 0.9961], ["O", "4e", 0.3301, 0.569, 0.803], ["O", "4e", 0.3287, 0.6094, 0.5172], ["O", "4e", 0.3779, 0.0786, 0.7681], ["O", "4e", 0.4485, 0.7263, 0.2314]], "relaxed_in": "r²SCAN", "starting_structure": "a calculated one from the Materials Project"}, "ground_state": {"method": "r²SCAN", "program": "dft", "energy_above_hull_meV_per_atom": 0, "band_gap_eV": 5.78, "magnetic_order": "none"}, "notes_on_the_results": {"notes": ["The gap with spin–orbit coupling is HSE06's, less the 0.05 eV that the coupling takes from the gap in r²SCAN on this structure."], "on_the_method": {"known_error": "In our tests on 19 crystals other than halides to which it gave over 6 eV, HSE06 missed the measured gap, mostly an edge of absorption, by 0.65 eV on average, and was usually too narrow."}}, "run_times": {"this_property": ["HSE06 single point with band energies (44 atoms, 8 k-points, bands at 4 k-points): 41 s on 32 vCPUs (Intel Xeon).", "r²SCAN+SOC single point with band energies (44 atoms, 16 k-points, with a search for the band edges over many further k-points): 57 s on 16 vCPUs (AMD EPYC).", "Together these used 37 vCPU-minutes.", "Of these, the runs added for a study of the band edges with spin–orbit coupling (methods run: r²SCAN+SOC) used 15 vCPU-minutes.", "A calculation may also rest on runs that weren't added for it."]}}